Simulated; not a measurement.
{"title": "Br• taking H from (*Si)₃SiH, on Si(111), with one H on each top Si atom", "sort": "abstraction by a radical", "process": "chemical etching, by neutral molecules or atoms in a vacuum, with no ions, light or solvent", "equation": "(*Si)₃SiH + Br(g) → (*Si)₃Si• + HBr(g)", "notation": "A star marks an atom that is bound to the rest of the solid, a dot a dangling bond, and (g) one molecule or atom in the gas.", "surface": "Si(111), with one H on each top Si atom.", "molecules": ["Br, bromine atom"], "series": [{"series": "A radical takes an atom from the surface (the surface: Si(111), with one H on each top Si atom; the site: 1; the bond: to H; the atom's end groups: H; the atom's bonds to the solid: 3)", "what_changes": "the etchant", "here": "Br"}, {"series": "A radical takes an atom from the surface (the etchant: Br; the atom's end groups: H; the atom's bonds to the solid: 3; the kind of bond: an end group's)", "what_changes": "the surface and its site", "here": "Si(111), with one H on each top Si atom; site 1; (*Si)₃SiH; bond to H"}], "method": {"slab": "The slab was cut from the bulk crystal, with 3 bilayers and an H-capped back. The lowest bilayer and its H are held. For this record DFT relaxed all but the 27 held atoms of the slab's 72 (Si₅₄H₁₈), in a periodic cell of 11.53 by 11.53 Å at 120° (1.15 nm²) that is 27.5 Å high. The cell's sides and the held atoms' places were set beforehand, with our DFT code, another plane-wave PAW code.", "dft": "Plane-wave PAW DFT in VASP 6.6.1, with a cutoff of 500 eV, a 2×2 mesh of k-points shifted from Γ by 0.5 and 0.5 of a step, Gaussian smearing of 0.01 eV and a dipole correction. Each gas is one molecule in a box, at the same cutoff. The PAW datasets are VASP's Br_GW, H_GW and Si, whose projectors are applied in real space on slabs. Structures were converged on r²SCAN+rVV10's own forces, to 0.03 eV/Å unless a doubt says otherwise, by our optimiser, in which a learned potential only chooses the next point. Each energy is then a single point from a fresh start, with its total moment held at a whole number. Where a closed shell on a slab had orbitals that polarise easily, or a narrow gap, a start with opposed moments was tried too, and a triplet if that won, if the gap was narrow or, in r²SCAN+rVV10, if one atom had filled and empty levels close together. A molecule with a small gap was tried at other total moments. Other methods began from r²SCAN+rVV10's moments, and on a slab kept an open shell's total. The lowest state is given, and that search can miss a lower one. The values in HSE06-D3(BJ), rev-vdW-DF2 and RPBE are such single points on r²SCAN+rVV10's structures, and not those methods' own minima or saddles. RPBE has no dispersion term, so can put a state that dispersion binds, as it does a large adsorbed molecule, far too high. Short launches in RPBE start each run, seed its spins, and print the charges of r²SCAN+rVV10's orbitals, which they then hold still. Their energies and forces, of which VASP can warn, aren't used. HSE06's exact exchange is on VASP's coarser grid (PRECFOCK = Fast), which by an estimate puts about 1% of such cases off by 0.02 to 0.05 eV, or over 10% of a small value.", "search": "Paths were searched with the potential PET-MAD (PET-MAD-S 1.6, learned from r²SCAN without spin), with D3(BJ) added. From 1 choice of reacting atoms it relaxed 95 poses with the bonds half made, tried to climb from 2 of them to saddles, and drove the bonds from 10 other starts, and found 10 paths, repeats included. 2 of the lowest paths were then tried in DFT. The record gives one that runs downhill from the gas if there is one, and otherwise the lowest, preferring those without side reactions. Each saddle has a negative curvature in DFT, and was followed down on both sides. A lower path, or another reaction altogether, may exist. Any barrier between the gas and the path's start wasn't searched for in DFT. Beside those counts, a second search from 21 new starts, with another learned potential, offered DFT one further path. The lowest product was also sought by a second search, from new starts.", "clusters": "A value “on a cluster” is the slab's in HSE06-D3(BJ), plus the named method's less HSE06-D3(BJ)'s on H10BrSi4, which is cut from each structure around the reacting atoms, with H on its 9 cut bonds. A gas is its own cluster. Those runs are PySCF's, all-electron and scalar-relativistic (X2C), with density fitting and no counterpoise correction. The functionals are in x2c-TZVPPall with added diffuse functions, and the VV10 and rVV10 terms are evaluated on densities that were converged without them. CCSD(T) is on restricted Hartree–Fock orbitals in x2c-TZVPPall, with a frozen core, and without the empty natural orbitals that MP2 and HSE06 hardly fill. MP2 adds those orbitals and the step to x2c-QZVPPall with diffuse functions, without extrapolating. Whatever the cluster leaves out, such as most of a molecule's binding by dispersion, stays the hybrid's. As a test of the cut, the change from r²SCAN+rVV10 to HSE06-D3(BJ) in the reaction energy differs by 0.08 eV between cluster and slab, or 15% of that value. In six steps of deposition, ωB97M-V's values on a cluster lay a mean 0.07 eV (6%) from its values on the whole slab in our DFT code, mostly binding more, and 0.19 eV (25%) for one adsorption.", "zero_point_terms": "They are harmonic, from the vibrations of 6 atoms at and around the reacting bonds, with all the others held. DFT's are from central differences of 0.03 Å, which soften the turning of an X–H, so that a free H₂'s or HF's reads up to about 200i cm⁻¹. "}, "known_errors": ["For five abstractions of H from silanes and germane by H or Br atoms in the gas, whose measured activation energies are 0.03 to 0.22 eV, r²SCAN+rVV10 and HSE06-D3(BJ) gave no barrier, and CCSD(T) on r²SCAN+rVV10's paths was 67% too low, so all missed our mark. These checks, and any counts of repeated searches, are from calculations in our DFT code, another code. The quickest 26 of 28 steps that were searched afresh in both codes had the same sort of outcome, though in one a search found only a part of the path. Their r²SCAN+rVV10 barriers and other energies differed by a mean 0.018 eV (under 2%), and by at most 0.05 eV but for two reaction energies (0.13 and 0.28 eV), whose searches probably found different products. The other 2 weren't compared.", "In a random 44 steps with a whole barrier, a harder search from another seed moved that by a mean 0.04 eV (3%), and lowered no highest saddle by over 0.05 eV, but in two it found only a barrier 0.3 or 0.5 eV (5 or 48%) higher. Of eight with a partial or stray path, it lowered one by 1.05 eV (75% of those barriers' mean). Of 11 with no barrier, it gave a saddle in one. ", "Energies are electronic ones, extrapolated to no smearing, with no zero-point, thermal or entropy terms and no spin–orbit coupling. They hold for this slab and coverage, and the slab's size wasn't varied for this case."], "doubts": ["Semilocal DFT spreads an unpaired electron too widely, which usually lowers a radical's barriers, and can remove them.", "Spin–orbit coupling is left out. It lowers a free halogen atom more than a bound one, so energies from the gas are too low, slightly for Cl and most for I.", "Some of these results are doubtful; see the notes after them."], "reacting_bonds": {"mechanism_searched": "The radical takes H from Si, and leaves with it.", "site_and_mechanism": "directly", "bonds_to_form": ["Br73–H64"], "bonds_to_break": ["Si46–H64"]}, "outcome": "One saddle was found on the path. The step's largest rise is from the path's end to the products apart. The path's end is barely a minimum, and would hardly last.", "values": [{"quantity": "barrier", "definition": "The energy of the saddle less that of the path's start.", "eV": {"r²SCAN+rVV10": 0.0, "CCSD(T) on a cluster": 0.0, "HSE06-D3(BJ)": 0.0, "rev-vdW-DF2": 0.0, "RPBE": 0.01, "ωB97M-V on a cluster": 0.0}, "agreement": "The slab's 3 methods with dispersion span 0.00 eV.", "zero_point_term_to_add_eV": {"r²SCAN+rVV10": 0.0}}, {"quantity": "saddle's energy from the gas", "definition": "The energy of the saddle less that of the reactants apart. It's negative where the saddle lies below the gas's level.", "eV": {"r²SCAN+rVV10": -0.81, "CCSD(T) on a cluster": -0.5, "HSE06-D3(BJ)": -0.82, "rev-vdW-DF2": -0.87, "RPBE": -0.6, "ωB97M-V on a cluster": -0.46}, "agreement": "The slab's 3 methods with dispersion agree on the sign, and span 0.06 eV, or 7% of r²SCAN+rVV10's value. RPBE, without dispersion, has the same sign as r²SCAN+rVV10.", "zero_point_term_to_add_eV": {"r²SCAN+rVV10": -0.07}}, {"quantity": "reverse barrier", "definition": "The energy of the saddle less that of the path's end.", "eV": {"r²SCAN+rVV10": 0.0, "CCSD(T) on a cluster": 0.01, "HSE06-D3(BJ)": 0.0, "rev-vdW-DF2": 0.0, "RPBE": 0.0, "ωB97M-V on a cluster": 0.0}, "agreement": "The slab's 3 methods with dispersion span 0.00 eV.", "zero_point_term_to_add_eV": {"r²SCAN+rVV10": 0.0}}, {"quantity": "largest rise", "definition": "Each method's own largest rise from one state to a later one, between the reactants and the products, among the states that it calculated. In r²SCAN+rVV10 it's from the path's end to the products apart.", "eV": {"r²SCAN+rVV10": 0.3, "CCSD(T) on a cluster": 0.12, "HSE06-D3(BJ)": 0.31, "rev-vdW-DF2": 0.36, "RPBE": 0.08, "ωB97M-V on a cluster": 0.14}, "agreement": "The slab's 3 methods with dispersion span 0.06 eV, or 20% of r²SCAN+rVV10's value.", "zero_point_term_to_add_eV": {"r²SCAN+rVV10": 0.02}}, {"quantity": "reaction energy", "definition": "The energy of the products apart less that of the reactants apart. It's negative where the step releases energy. The surface after was relaxed from this path's end, and may not be in its lowest form.", "eV": {"r²SCAN+rVV10": -0.51, "CCSD(T) on a cluster": -0.38, "HSE06-D3(BJ)": -0.52, "rev-vdW-DF2": -0.51, "RPBE": -0.52, "ωB97M-V on a cluster": -0.32}, "agreement": "The slab's 3 methods with dispersion agree on the sign, and span 0.01 eV, or 2% of r²SCAN+rVV10's value. RPBE, without dispersion, has the same sign as r²SCAN+rVV10.", "zero_point_term_to_add_eV": {"r²SCAN+rVV10": -0.05}}, {"quantity": "reaction energy before anything leaves", "definition": "The energy of the path's end less that of the reactants apart.", "eV": {"r²SCAN+rVV10": -0.81, "CCSD(T) on a cluster": -0.5, "HSE06-D3(BJ)": -0.83, "rev-vdW-DF2": -0.87, "RPBE": -0.6, "ωB97M-V on a cluster": -0.46}, "agreement": "The slab's 3 methods with dispersion agree on the sign, and span 0.06 eV, or 7% of r²SCAN+rVV10's value. RPBE, without dispersion, has the same sign as r²SCAN+rVV10.", "zero_point_term_to_add_eV": {"r²SCAN+rVV10": -0.07}}, {"quantity": "desorption energy of what leaves", "definition": "The energy of the products apart less that of the path's end. It includes the surface's relaxation afterwards, and no barrier to it was searched for.", "eV": {"r²SCAN+rVV10": 0.3, "CCSD(T) on a cluster": 0.12, "HSE06-D3(BJ)": 0.31, "rev-vdW-DF2": 0.36, "RPBE": 0.08, "ωB97M-V on a cluster": 0.14}, "agreement": "The slab's 3 methods with dispersion agree on the sign, and span 0.06 eV, or 20% of r²SCAN+rVV10's value. RPBE, without dispersion, has the same sign as r²SCAN+rVV10.", "zero_point_term_to_add_eV": {"r²SCAN+rVV10": 0.02}}], "notes": ["A separate search over sites and conformers found no product of this equation alone that lies more than 0.05 eV below this path's.", "No rate is given, since the barrier or the vibrations that were calculated don't support one."], "states": {"about": "All of these are r²SCAN+rVV10's, unless a key names another method. An atom's number is its place in the cell, and a bonded neighbour is any atom within about 1.3 times the sum of the covalent radii, which at a saddle can be a mere contact. Energies count from the surface before the step, with any arriving gas far away. An imaginary wavenumber is from DFT's curvature along a direction that the optimiser's model gave, so its size is roughly a lower limit. Stiff vibrations are the harmonic ones above 1300 cm⁻¹, of the atoms around the reacting bonds alone. An atom's moment is that within its Voronoi cell. A slab's gap and edges are those of the whole thin slab at its k-points, surface states and underside included, so they aren't the material's own. Those points omit Γ, so they can overstate even the slab's gap, and serve only to compare states. Where a molecule has no bound empty level, its LUMO is a state of its box. The dipole is the whole cell's, and is positive where its positive end is on top. Bader's charges are left out where their basins were doubtful, and on a slab with covalent bonds between like atoms, where their signs can mislead. Hirshfeld's are on another scale, and are usually several times smaller. ", "in_order": [{"state": "the surface before the step", "is": "a minimum", "lengths_Å": {"Si46–H64": 1.5}, "stiff_vibrations_per_cm": [2144], "bonded_neighbours_Å": {"Si46": "H64 1.50, Si37 2.35, Si45 2.35, Si43 2.35", "H64": "Si46 1.50"}, "hirshfeld_charges_e": {"Si46": 0.06, "H64": -0.07}, "gap_eV": {"r²SCAN+rVV10": 1.43, "HSE06-D3(BJ)": 1.85}, "band_edges_from_the_vacuum_eV": {"r²SCAN+rVV10": {"highest_filled": -5.05, "lowest_empty": -3.62}, "HSE06-D3(BJ)": {"highest_filled": -5.27, "lowest_empty": -3.42}}, "dipole_e_Å": 0.0}, {"state": "the arriving gas", "is": "an atom of Br", "bonded_neighbours_Å": {"Br73": "none"}, "hirshfeld_charges_e": {"Br73": 0.0}, "moments_muB": {"molecule": 1.0, "Br73": 1.0}}, {"state": "the path's start", "is": "a minimum", "energy_eV": -0.81, "lengths_Å": {"Br73–H64": 1.55, "Si46–H64": 1.9}, "bonded_neighbours_Å": {"Si46": "H64 1.90, Si37 2.33, Si43 2.33, Si45 2.33", "H64": "Br73 1.55, Si46 1.90", "Br73": "H64 1.55"}, "hirshfeld_charges_e": {"Si46": 0.05, "H64": -0.01, "Br73": -0.13}, "moments_muB": {"cell": 1.0, "Si46": 0.32, "Br73": 0.23, "H64": 0.19}, "gap_eV": {"r²SCAN+rVV10": 0.74, "HSE06-D3(BJ)": 1.16}, "dipole_e_Å": -0.34}, {"state": "the saddle", "is": "a saddle", "energy_eV": -0.81, "lengths_Å": {"Br73–H64": 1.55, "Si46–H64": 1.89}, "angles_deg": {"Si46–H64–Br73": 176}, "bonded_neighbours_Å": {"Si46": "H64 1.89, Si37 2.33, Si43 2.33, Si45 2.33", "H64": "Br73 1.55, Si46 1.89", "Br73": "H64 1.55"}, "hirshfeld_charges_e": {"Si46": 0.05, "H64": -0.01, "Br73": -0.13}, "moments_muB": {"cell": 1.0, "Si46": 0.33, "Br73": 0.24, "H64": 0.18}, "gap_eV": {"r²SCAN+rVV10": 0.74, "HSE06-D3(BJ)": 1.16}, "dipole_e_Å": -0.34}, {"state": "the path's end", "is": "a minimum", "energy_eV": -0.81, "lengths_Å": {"Br73–H64": 1.55, "Si46–H64": 1.91}, "bonded_neighbours_Å": {"Si46": "Si37 2.33, Si45 2.33, Si43 2.33", "H64": "Br73 1.55", "Br73": "H64 1.55"}, "hirshfeld_charges_e": {"Si46": 0.05, "H64": -0.01, "Br73": -0.13}, "moments_muB": {"cell": 1.0, "Si46": 0.33, "Br73": 0.23, "H64": 0.18}, "gap_eV": {"r²SCAN+rVV10": 0.75, "HSE06-D3(BJ)": 1.16}, "dipole_e_Å": -0.34}, {"state": "the surface after the step", "is": "a minimum", "bonded_neighbours_Å": {"Si46": "Si45 2.33, Si37 2.33, Si43 2.33"}, "hirshfeld_charges_e": {"Si46": 0.02}, "moments_muB": {"cell": 1.0, "Si46": 0.67}, "gap_eV": {"r²SCAN+rVV10": 1.11, "HSE06-D3(BJ)": 1.5}, "band_edges_from_the_vacuum_eV": {"r²SCAN+rVV10": {"highest_filled": -5.06, "lowest_empty": -3.96}, "HSE06-D3(BJ)": {"highest_filled": -5.3, "lowest_empty": -3.8}}, "dipole_e_Å": -0.01}, {"state": "the leaving gas", "is": "a molecule of HBr", "lengths_Å": {"Br73–H64": 1.42}, "stiff_vibrations_per_cm": [2651], "bonded_neighbours_Å": {"H64": "Br73 1.42", "Br73": "H64 1.42"}, "hirshfeld_charges_e": {"H64": 0.08, "Br73": -0.08}, "homo_lumo_gap_eV": {"r²SCAN+rVV10": 6.77, "HSE06-D3(BJ)": 7.3}}]}, "structures": {"about": "Positions in Å of the reacting groups and the atoms that hold them, with the vacuum along +z. The minima and saddles are r²SCAN+rVV10's. The slab is periodic in its plane, so two bonded atoms may be printed a cell apart.", "the path's start": "Si37 5.79 5.56 13.76; Si43 1.90 5.56 13.76; Si45 3.85 2.20 13.76; Si46 3.84 4.44 14.39; H64 3.84 4.45 16.29; Br73 3.83 4.48 17.84", "the saddle": "Si37 5.79 5.56 13.76; Si43 1.90 5.56 13.76; Si45 3.85 2.19 13.76; Si46 3.85 4.44 14.38; H64 3.78 4.36 16.27; Br73 3.67 4.22 17.81", "the path's end": "Si37 5.79 5.56 13.76; Si43 1.90 5.56 13.76; Si45 3.84 2.20 13.76; Si46 3.84 4.44 14.39; H64 3.76 4.47 16.29; Br73 3.62 4.54 17.83"}, "notes_on_the_results": {"doubts": ["One of the potential's lowest adsorbed complexes reacted as DFT relaxed it, by this step or another, so there may be a way with no barrier.", "At the saddle none of the step's own bonds is clearly forming or breaking: each is either well beyond a bond's length or little changed by the unstable mode, in which Br73 moves most. So it's either a very loose saddle or that of another motion on the way, such as a group's turning. Values that rest on it are this path's, and a better path may lie lower."]}, "run_times": ["search for the step's paths with the learned potential PET-MAD and D3(BJ) (73 atoms): 388 s on 16 vCPUs (AMD EPYC).", "starts for a second search with the learned potential PET-MAD and D3(BJ) (73 atoms): 60 s on 8 vCPUs (Intel Xeon).", "searches for saddles and their ends with a learned potential, and not DFT (73 atoms): 6 s on one shared H100.", "single points on a second search's paths with the learned potential PET-MAD and D3(BJ) (73 atoms): 43 s on 4 vCPUs (AMD EPYC).", "search for the lowest product with the learned potential PET-MAD and D3(BJ) (73 atoms): 65 s on 16 vCPUs (AMD EPYC).", "first guesses at the step's saddles with the learned potential PET-MAD and D3(BJ) (73 atoms): 102 s on 16 vCPUs (Intel Xeon).", "relaxations with a learned potential, and not DFT (71 atoms): 4 s on one shared H100.", "checks of the proposed structures with the learned potential PET-MAD and D3(BJ) (73 atoms): 36 s on 8 vCPUs (AMD EPYC).", "single points of a molecule or a capped cluster in HSE06-D3(BJ), ωB97M-V, r²SCAN+rVV10, in a triple-zeta basis, in PySCF, 7 runs (1 to 15 atoms): 11 to 243 s each on 8 vCPUs (AMD EPYC, Intel Xeon).", "CCSD(T) of a molecule or a capped cluster in a triple-zeta basis, with MP2 in a quadruple-zeta one, in PySCF, 3 runs (1 to 14 atoms): 9 to 48 s each on 8 vCPUs (AMD EPYC, Intel Xeon).", "CCSD(T) of a molecule or a capped cluster in a triple-zeta basis, with MP2 in a quadruple-zeta one, in PySCF, 4 runs (13 to 15 atoms): 169 to 914 s each on 16 vCPUs (AMD EPYC)."]}